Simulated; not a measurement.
{"formula": "Zr2Ga", "space_group": "I4/mcm", "property": "surface energy and work function", "of": {"face": "(1 0 0)", "termination": "Zr, with Ga at 1.03 Å beneath it as cut"}, "method": {"name": "r²SCAN on a slab", "program": "dft", "known_error": "In our r²SCAN tests, work functions were 0.2 eV too low on average and up to 0.7 (37 faces of 16 crystals), and five elements' mean surface energies within 21% of measurement; compounds' are untested."}, "notes": ["The surface stress is rough: in our test on one face of a metal, it went from 0.8 to 1.9 N/m with the mesh and the thickness.", "The cut breaks 32.9 Zr–Zr (3.27 to 3.59 Å) and 21.9 Zr–Ga (2.88 Å) bonds per nm², for the two new faces together.", "The slab is bare and stoichiometric. A learned potential (PET-OMat) chose its cut and starting positions, from which r²SCAN relaxed it. A reconstruction may have been missed, and no other thickness was tried."], "caution": "The crystal's structure or ground state is in some doubt; see the notes after the results.", "structure": {"cell": {"a": 6.7, "c": 5.441}, "sites": [["Zr", "8h", 0.154, 0.654, 0], ["Ga", "4a", 0, 0, 0.25]], "relaxed_in": "r²SCAN", "starting_structure": "a measured one from the Crystallography Open Database", "slab": {"atoms": 30, "thickness_A": 16.8, "surface_cell": {"a": 5.44, "b": 6.7, "gamma": 90.0}}}, "values": {"surface_energy_J_per_m2": 2.15, "work_function_eV": 3.02, "tensile_surface_stress_averaged_over_directions_N_per_m": -0.3, "outer_atoms_move_out_from_slab_middle_A": {"Zr": -0.27}}, "ground_state": {"method": "r²SCAN", "program": "dft", "energy_above_hull_meV_per_atom": 0, "magnetic_order": "none"}, "notes_on_the_results": {"notes": ["Another cut of this face gives 2.09 J/m².", "The remaining notes are on the crystal's structure and ground state.", "Learned potentials relaxed some other structures of this formula and put them higher, and DFT didn't calculate them, so one may still be lower."]}, "run_times": {"this_property": ["The learned potential PET-OMat, first guess at the structure, which DFT may not use (6 atoms): 11 s on 4 vCPUs (Intel Xeon).", "The learned potential PET-OMat, screening and relaxations of candidate slabs, 3 runs (at most 112 atoms): from 37 s (1 face) to 2.5 min (14 faces) on 16 vCPUs (AMD EPYC), summing to 4.0 min.", "r²SCAN relaxation in a fixed cell (24 atoms, 49 k-points, cell with vacuum, 6 steps): 32 s on 16 vCPUs (AMD EPYC).", "r²SCAN relaxation in a fixed cell (18 atoms, 49 k-points, cell with vacuum, 5 steps): 83 s on 4 vCPUs (Intel Xeon Platinum 8375C).", "r²SCAN single point, 4 runs: from 24 s (6 atoms, 1,600 k-points) to 3.4 min (24 atoms, 100 k-points, cell with vacuum) on 4 vCPUs, summing to 4.8 min.", "r²SCAN relaxation in a fixed cell, 2 runs (cell with vacuum): 20 s (30 atoms, 42 k-points, 6 steps) and 80 s (60 atoms, 21 k-points, 8 steps) on 16 vCPUs (AMD EPYC).", "r²SCAN single point, 3 runs: from 13 s (12 atoms, 1,000 k-points) to 62 s (60 atoms, 50 k-points, cell with vacuum) on 16 vCPUs (AMD EPYC), summing to 94 s.", "r²SCAN single point (6 atoms, 1,800 k-points): 63 s on 4 vCPUs (Intel Xeon).", "Together these used 2.6 vCPU-hours.", "These runs were for 4 cuts of its faces together."]}}